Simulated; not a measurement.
{"formula": "BaSrYCu4O8", "space_group": "Amm2", "property": "plasma frequency and Fermi velocity", "method": {"name": "r²SCAN", "program": "The DFT code and BoltzTraP2 26.3.1", "known_error": "In our tests on 28 metals, its plasma frequencies missed the measured ones by 13% in the median and were mostly too high, most of all in the magnets Fe and FeSn, at 1.7 and 2.6 times the measured."}, "notes": ["BoltzTraP2 interpolated the bands from 1214 irreducible k-points. The sums over the Fermi surface are at 300 K, without spin–orbit coupling. The plasma frequency is Drude's, unscreened. All electrons are taken to have one mean free path λ, which isn't calculated. Correlations that make electrons heavier are left out.", "These are the figures of the magnetic order that is given, and can change much with that order.", "The remaining notes are on the crystal's structure and ground state.", "Without a U, r²SCAN can turn an insulating oxide or halide with moments into a metal.", "r²SCAN can give a metal moments that are too large, or that the real one lacks, and can choose the wrong order."], "caution": "Some of these results are doubtful; see the notes after them.", "structure": {"cell": {"a": 3.801, "b": 3.844, "c": 26.808}, "sites": [["Ba", "2a", 0, 0, 0], ["Sr", "2a", 0, 0, 0.2695], ["Y", "2a", 0, 0, 0.1374], ["Cu", "2b", 0.5, 0, 0.4209], ["Cu", "2b", 0.5, 0, 0.5757], ["Cu", "2b", 0.5, 0, 0.6995], ["Cu", "2b", 0.5, 0, 0.8465], ["O", "2a", 0, 0, 0.5846], ["O", "2a", 0, 0, 0.6915], ["O", "2b", 0.5, 0, 0.0845], ["O", "2b", 0.5, 0, 0.1919], ["O", "2b", 0.5, 0, 0.3506], ["O", "2b", 0.5, 0, 0.489], ["O", "2b", 0.5, 0, 0.7791], ["O", "2b", 0.5, 0, 0.9161]], "relaxed_in": "r²SCAN", "starting_structure": "a calculated one from the Materials Project"}, "values": {"plasma_frequency_eV": 2.35, "rms_fermi_velocity_1e5_m_per_s": 4.19, "resistivity_times_mean_free_path_1e-16_ohm_m2": 39.2, "lowest_plasma_frequency_eV": 0.59, "highest_plasma_frequency_eV": 3.87, "resistivity_times_mean_free_path_along_best_axis_1e-16_ohm_m2": 14.9, "resistivity_times_mean_free_path_along_worst_axis_1e-16_ohm_m2": 522}, "ground_state": {"method": "r²SCAN", "program": "dft", "energy_above_hull_meV_per_atom": 12, "magnetic_order": "antiferromagnetic"}, "notes_on_the_results": {"notes": ["The plasma frequency is 3.87 eV along b, 1.07 along a and 0.59 along c, with a root mean square of 2.35. On their own k-mesh, these sums have 0.16 states per eV and atom at the Fermi level.", "The resistivity times λ is 14.9 × 10⁻¹⁶ Ω m² along b, 135 along a and 522 along c, with a harmonic mean of 39.2.", "Its free electrons move almost only along one direction. Such a metal often opens a gap by a Peierls distortion, which needs a larger cell or less symmetry than the relaxation allows."]}, "run_times": {"this_property": ["r²SCAN single point with band energies, 14 runs (30 atoms, 242 k-points, spin-polarised): from 2.6 min (bands at 65 k-points) to 15 min (bands at 304 k-points) on 16 vCPUs, summing to 70 min.", "BoltzTraP2, band interpolation and Boltzmann transport, 4 runs (30 atoms, 10 bands): from 3 s (65 irreducible k-points) to 9 s (1,214 irreducible k-points) on 4 vCPUs (AMD EPYC), summing to 19 s.", "Together these used 19 vCPU-hours."]}}